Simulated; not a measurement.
{"formula": "Cr2WO6", "space_group": "P4_2/mnm", "property": "electronic permittivity and Born charges", "method": {"name": "HSE06 perturbation theory, with the ions held, on the structure from r²SCAN+U (U = 1 eV on Cr and 3 eV on W), in its magnetic order", "program": "dft", "known_error": "In our tests of HSE06 on 15 magnetic insulators, beside four in which it gave no value or didn't finish, the electronic permittivity was typically 6% from the measured one, and no crystal's mean error was much over 10%, except in two compounds of Eu, whose values were 20 and 51% too high."}, "notes": ["The indices and the reflectance, at normal incidence, hold well below the gap and above the vibrations, and the polarisability is by Clausius and Mossotti's relation. A single permittivity is a mean over directions, and the single index and the reflectance follow from the mean electronic permittivity. The principal indices are listed lowest first, and the birefringence is their spread.", "Tensors have x along a and y in the plane of a and b, and a Born tensor is that of the atom at its site's listed position, with a row for each direction of the field. An element's sites are numbered in the structure's order.", "The structure's stability wasn't tested in HSE06.", "The values leave out spin–orbit coupling.", "The remaining notes are on the crystal's structure and ground state.", "In our tests on oxides, the gap in r²SCAN with a U missed measured ones by 0.5 eV on average, and was about as often too wide as too narrow.", "r²SCAN+U can choose the wrong magnetic order, or give one to a crystal that really has none."], "structure": {"cell": {"a": 4.587, "c": 8.892}, "sites": [["Cr", "4e", 0, 0, 0.3351], ["W", "2a", 0, 0, 0], ["O", "4f", 0.2989, 0.2989, 0], ["O", "8j", 0.3048, 0.3048, 0.3396]], "relaxed_in": "r²SCAN+U (U = 1 eV on Cr and 3 eV on W)", "starting_structure": "a measured one from the Crystallography Open Database"}, "values": {"electronic_permittivity": 5.61, "refractive_index": 2.37, "principal_refractive_indices": [2.322, 2.322, 2.458], "birefringence": 0.136, "reflectance_below_the_gap": 0.165, "electronic_polarisability_Å3_per_formula_unit": 13.5, "electronic_permittivity_tensor": [[5.39, 0, 0], [0, 5.39, 0], [0, 0, 6.04]], "born_charges_e": [{"site": "Cr", "mean": 3.66, "tensor": [[3.45, 0.63, 0], [0.63, 3.45, 0], [0, 0, 4.06]]}, {"site": "W", "mean": 8.35, "tensor": [[7.92, 0.94, 0], [0.94, 7.92, 0], [0, 0, 9.2]]}, {"site": "O1", "mean": -2.66, "tensor": [[-2.89, -1.83, 0], [-1.83, -2.89, 0], [0, 0, -2.19]]}, {"site": "O2", "mean": -2.58, "tensor": [[-2.26, -1.17, -0.67], [-1.17, -2.26, -0.67], [-0.42, -0.42, -3.24]]}]}, "ground_state": {"method": "r²SCAN+U", "program": "dft", "energy_above_hull_meV_per_atom": 0, "magnetic_order": "antiferromagnetic"}, "run_times": {"this_property": ["HSE06 single point (18 atoms, 32 k-points, spin-polarised): 70 s on 16 vCPUs (AMD EPYC).", "HSE06 DFPT permittivity and Born charges with their ground state (18 atoms, 32 k-points, spin-polarised): 6.7 min on 16 vCPUs (AMD EPYC).", "Together these used 2.1 vCPU-hours."]}}